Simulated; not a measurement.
{"formula": "Zr2PdGa", "space_group": "Amm2", "property": "magnetic moments under pressure", "method": {"name": "r²SCAN, from cells of slightly less and more volume with the shape and atoms relaxed, at 0 K", "program": "dft", "known_error": "In our tests of r²SCAN on three strongly magnetic metals, the net moment's fall with pressure was within 12% of the measured one in two of them, but three times too small in YFe₂, and in 29 crystals whose d ln m/d ln V was 1 or more, another meta-GGA found no magnetic order in half, and typically differed by a factor of two in the rest."}, "caution": "The crystal's structure or ground state is in some doubt; see the notes after the results.", "structure": {"cell": {"a": 4.222, "b": 3.439, "c": 10.529}, "sites": [["Zr", "2a", 0, 0, 0], ["Zr", "2b", 0.5, 0, 0.3006], ["Pd", "2a", 0, 0, 0.7247], ["Ga", "2b", 0.5, 0, 0.5698]], "relaxed_in": "r²SCAN", "starting_structure": "a calculated one from the Alexandria database"}, "values": {"log_moment_slope_with_log_volume": 5.32, "hydrostatic_bulk_modulus_GPa": 128}, "ground_state": {"method": "r²SCAN", "program": "dft", "energy_above_hull_meV_per_atom": 65, "magnetic_order": "ferromagnetic", "kind_of_order_is_decided_in_this_method": false}, "notes_on_the_results": {"notes": ["With 2% less and more volume (steps of 0.02 in ln V), and the shape and atoms relaxed, in the same magnetic order, the pressure changes by +2.66 and −2.45 GPa, which is a bulk modulus of 128 GPa. Each 1% of volume changes a by 0.21%, b by 0.57% and c by 0.22%.", "The integral of the spin density's size, which is 0.11 μB per atom, changes by −10.60% when squeezed and by +10.67% when stretched, so d ln m/d ln V is 5.32. The net moment changes by −0.040 and +0.041 μB per formula unit.", "The remaining notes are on the crystal's structure and ground state.", "The magnetic order is undecided, since the lowest states are too close to rank with confidence. DFT often gives a metal weak moments that the real one lacks, so this one's may not be real."]}, "run_times": {"this_property": ["r²SCAN relaxation in a fixed cell, 8 runs (4 atoms, 3,000 k-points, spin-polarised): from 54 s (1 step) to 2.0 min (4 steps) on 16 vCPUs (Intel Xeon), summing to 11 min."]}}